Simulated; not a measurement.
{"formula": "YW2Fe10", "space_group": "Immm", "property": "plasma frequency and Fermi velocity", "method": {"name": "r²SCAN", "program": "The DFT code and BoltzTraP2 26.3.1", "known_error": "In our tests on 28 metals, its plasma frequencies missed the measured ones by 13% in the median and were mostly too high, most of all in the magnets Fe and FeSn, at 1.7 and 2.6 times the measured."}, "notes": ["BoltzTraP2 interpolated the bands from 4508 irreducible k-points. The sums over the Fermi surface are at 300 K, without spin–orbit coupling. The plasma frequency is Drude's, unscreened. All electrons are taken to have one mean free path λ, which isn't calculated. Correlations that make electrons heavier are left out.", "These are the figures of the magnetic order that is given, and can change much with that order.", "The remaining notes are on the crystal's structure and ground state.", "r²SCAN puts the magnetic metals Cr, Fe and Co too low in energy beside many of their compounds, so one that has been made can seem unstable, most of all where that element is among its competing phases.", "r²SCAN can give a metal moments that are too large, or that the real one lacks, and can choose the wrong order."], "structure": {"cell": {"a": 4.804, "b": 8.665, "c": 8.541}, "sites": [["Y", "2a", 0, 0, 0], ["W", "4g", 0, 0.3579, 0], ["Fe", "4h", 0, 0.2712, 0.5], ["Fe", "4i", 0, 0, 0.3567], ["Fe", "4j", 0.5, 0, 0.2108], ["Fe", "8k", 0.25, 0.25, 0.25]], "relaxed_in": "r²SCAN", "starting_structure": "a calculated one from the Materials Project"}, "values": {"plasma_frequency_eV": 2.49, "rms_fermi_velocity_1e5_m_per_s": 2.53, "resistivity_times_mean_free_path_1e-16_ohm_m2": 22.8, "lowest_plasma_frequency_eV": 2.18, "highest_plasma_frequency_eV": 2.67, "resistivity_times_mean_free_path_along_best_axis_1e-16_ohm_m2": 20.3, "resistivity_times_mean_free_path_along_worst_axis_1e-16_ohm_m2": 26.3, "spin_polarisation_of_current_percent": 28}, "ground_state": {"method": "r²SCAN", "program": "dft", "energy_above_hull_meV_per_atom": 84, "magnetic_order": "ferromagnetic"}, "notes_on_the_results": {"notes": ["The plasma frequency is 2.67 eV along a, 2.58 along c and 2.18 along b, with a root mean square of 2.49.", "The resistivity times λ is 20.3 × 10⁻¹⁶ Ω m² along a, 22.6 along c and 26.3 along b, with a harmonic mean of 22.8.", "The mean plasma frequency is 1.99 eV for the majority spin and 1.50 eV for the minority spin, which add in squares. In these sums the two spins have 0.25 and 0.26 states per eV and atom, with root-mean-square velocities of 2.89 and 2.13 × 10⁵ m/s. With one relaxation time, the current's spin polarisation is 28%, in favour of the majority spin."]}, "run_times": {"this_property": ["r²SCAN single point with band energies, 27 runs (13 atoms, 500 k-points, spin-polarised): from 20 s (bands at 89 k-points) to 2.0 min (bands at 320 k-points) on 16 vCPUs, summing to 20 min.", "BoltzTraP2, band interpolation and Boltzmann transport, 4 runs (13 atoms): from 5 s (15 bands, 89 irreducible k-points) to 14 s (16 bands, 1,408 irreducible k-points) on 4 vCPUs (Intel Xeon), summing to 31 s.", "BoltzTraP2, band interpolation and Boltzmann transport (13 atoms, 16 bands, 4,508 irreducible k-points): 71 s on 32 vCPUs (AMD EPYC).", "Together these used 6.0 vCPU-hours."]}}